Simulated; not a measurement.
{"series": "A metal's adatom takes a ligand from the terrace and desorbs (the metal and its face: Nb on Nb(110); the element that it takes: Cl; the atoms of that element that it already has: 1; the atoms of that element on the cell's terrace: 1)", "what_changes": "its other ligands, which are O atoms", "about": "These values are gathered from the members' own records, and the series may have further members that aren't given here. A pair of members is compared in the methods that have both. The methods disagree on it if two put it in opposite orders, each by more than any stated margin, and it's otherwise too close to tell if one is within that margin. Signs are counted likewise. A percentage is null where the mean size is within the margin. Agreement between methods doesn't show that they're right.", "quantities": [{"quantity": "the barrier to the ligand's uptake, from the lowest earlier minimum, in eV", "methods_and_checks": ["Plane-wave PAW DFT on slabs in the DFT code, with no zero-point terms. A learned potential proposed the structures, r²SCAN+rVV10 converged them, and any other method is a single point on those. This sort of step hasn't been checked against measurements. In a related check of 14 measured bonds of H, O, Cl and I atoms to metals, r²SCAN+rVV10 overbound by a mean 12% (28% in the four with a halogen), where RPBE erred by 5%. RPBE has no dispersion term, so can put a state that dispersion binds, as it does a large adsorbed molecule, far too high. The methods' agreement is therefore also counted without it. Each member's path starts from just one arrangement. So a difference of several tenths of an eV, or as much as a barrier itself, may only reflect the side from which the ligand comes, or a missed path."], "members": [{"member": "0", "note": "Its own record lists a doubt. One of its adsorbed product's ligands still sits in a hollow of the terrace. ", "r²SCAN+rVV10": 0.5, "rev-vdW-DF2": 0.43, "RPBE": 0.38}, {"member": "1", "note": "Its own record lists a doubt. It counts from a form of the surface 0.13 eV below the prepared one. One of its adsorbed product's ligands still sits in a hollow of the terrace.", "r²SCAN+rVV10": 0.55, "rev-vdW-DF2": 0.49, "RPBE": 0.54}], "agreement": {"margin": 0.03, "all methods but RPBE": {"on_each_member's_sign": {"agree": 2, "disagree": 0}, "on_each_pair's_order": {"agree": 1, "disagree": 0}}, "all methods": {"on_each_member's_sign": {"agree": 2, "disagree": 0}, "on_each_pair's_order": {"agree": 1, "disagree": 0}}, "rev-vdW-DF2 against r²SCAN+rVV10": {"on_each_member's_sign": {"agree": 2, "disagree": 0}, "on_each_pair's_order": {"agree": 1, "disagree": 0}, "mean_difference": -0.065, "mean_absolute_difference_as_percent_of_the_mean_size": 12.4, "mean_absolute_difference_in_changes_between_members_as_percent_of_their_mean_size": 20.0}, "RPBE against r²SCAN+rVV10": {"on_each_member's_sign": {"agree": 2, "disagree": 0}, "on_each_pair's_order": {"agree": 1, "disagree": 0}, "mean_difference": -0.065, "mean_absolute_difference_as_percent_of_the_mean_size": 12.4, "mean_absolute_difference_in_changes_between_members_as_percent_of_their_mean_size": 220.0}}}, {"quantity": "the reaction energy of the ligand's uptake, to the lowest adsorbed product found, in eV", "methods_and_checks": ["Plane-wave PAW DFT on slabs in the DFT code, with no zero-point terms. A learned potential proposed the structures, r²SCAN+rVV10 converged them, and any other method is a single point on those. This sort of step hasn't been checked against measurements. In a related check of 14 measured bonds of H, O, Cl and I atoms to metals, r²SCAN+rVV10 overbound by a mean 12% (28% in the four with a halogen), where RPBE erred by 5%. RPBE has no dispersion term, so can put a state that dispersion binds, as it does a large adsorbed molecule, far too high. The methods' agreement is therefore also counted without it."], "members": [{"member": "0", "note": "Its own record lists a doubt. One of its adsorbed product's ligands still sits in a hollow of the terrace.", "r²SCAN+rVV10": 0.1, "rev-vdW-DF2": 0.06, "RPBE": 0.06}, {"member": "1", "note": "Its own record lists a doubt. It counts from a form of the surface 0.13 eV below the prepared one. One of its adsorbed product's ligands still sits in a hollow of the terrace.", "r²SCAN+rVV10": 0.44, "rev-vdW-DF2": 0.4, "RPBE": 0.46}], "agreement": {"margin": 0.03, "all methods but RPBE": {"on_each_member's_sign": {"agree": 2, "disagree": 0}, "on_each_pair's_order": {"agree": 1, "disagree": 0}}, "all methods": {"on_each_member's_sign": {"agree": 2, "disagree": 0}, "on_each_pair's_order": {"agree": 1, "disagree": 0}}, "rev-vdW-DF2 against r²SCAN+rVV10": {"on_each_member's_sign": {"agree": 2, "disagree": 0}, "on_each_pair's_order": {"agree": 1, "disagree": 0}, "mean_difference": -0.04, "mean_absolute_difference_as_percent_of_the_mean_size": 14.8, "mean_absolute_difference_in_changes_between_members_as_percent_of_their_mean_size": 0.0}, "RPBE against r²SCAN+rVV10": {"on_each_member's_sign": {"agree": 2, "disagree": 0}, "on_each_pair's_order": {"agree": 1, "disagree": 0}, "mean_difference": -0.01, "mean_absolute_difference_as_percent_of_the_mean_size": 11.1, "mean_absolute_difference_in_changes_between_members_as_percent_of_their_mean_size": 17.6}}}, {"quantity": "the desorption energy of the lowest adsorbed product found, in eV", "methods_and_checks": ["Plane-wave PAW DFT on slabs in the DFT code, with no zero-point terms. A learned potential proposed the structures, r²SCAN+rVV10 converged them, and any other method is a single point on those. This sort of step hasn't been checked against measurements. In a related check of 14 measured bonds of H, O, Cl and I atoms to metals, r²SCAN+rVV10 overbound by a mean 12% (28% in the four with a halogen), where RPBE erred by 5%. RPBE has no dispersion term, so can put a state that dispersion binds, as it does a large adsorbed molecule, far too high. The methods' agreement is therefore also counted without it."], "members": [{"member": "0", "note": "Its own record lists a doubt. One of its adsorbed product's ligands still sits in a hollow of the terrace.", "r²SCAN+rVV10": 5.46, "rev-vdW-DF2": 5.42, "RPBE": 3.88}, {"member": "1", "note": "Its own record lists a doubt. One of its adsorbed product's ligands still sits in a hollow of the terrace.", "r²SCAN+rVV10": 5.67, "rev-vdW-DF2": 5.18, "RPBE": 3.3}], "agreement": {"margin": 0.03, "all methods but RPBE": {"on_each_member's_sign": {"agree": 2, "disagree": 0}, "on_each_pair's_order": {"agree": 0, "disagree": 1}}, "all methods": {"on_each_member's_sign": {"agree": 2, "disagree": 0}, "on_each_pair's_order": {"agree": 0, "disagree": 1}}, "rev-vdW-DF2 against r²SCAN+rVV10": {"on_each_member's_sign": {"agree": 2, "disagree": 0}, "on_each_pair's_order": {"agree": 0, "disagree": 1}, "mean_difference": -0.265, "mean_absolute_difference_as_percent_of_the_mean_size": 4.8, "mean_absolute_difference_in_changes_between_members_as_percent_of_their_mean_size": 214.3}, "RPBE against r²SCAN+rVV10": {"on_each_member's_sign": {"agree": 2, "disagree": 0}, "on_each_pair's_order": {"agree": 0, "disagree": 1}, "mean_difference": -1.98, "mean_absolute_difference_as_percent_of_the_mean_size": 35.5, "mean_absolute_difference_in_changes_between_members_as_percent_of_their_mean_size": 376.2}}}, {"quantity": "the reaction energy, to the product in the gas, in eV", "methods_and_checks": ["Plane-wave PAW DFT on slabs in the DFT code, with no zero-point terms. A learned potential proposed the structures, r²SCAN+rVV10 converged them, and any other method is a single point on those. This sort of step hasn't been checked against measurements. In a related check of 14 measured bonds of H, O, Cl and I atoms to metals, r²SCAN+rVV10 overbound by a mean 12% (28% in the four with a halogen), where RPBE erred by 5%. RPBE has no dispersion term, so can put a state that dispersion binds, as it does a large adsorbed molecule, far too high. The methods' agreement is therefore also counted without it."], "members": [{"member": "0", "note": "Its own record lists a doubt. One of its adsorbed product's ligands still sits in a hollow of the terrace.", "r²SCAN+rVV10": 5.56, "rev-vdW-DF2": 5.48, "RPBE": 3.95}, {"member": "1", "note": "Its own record lists a doubt. It counts from a form of the surface 0.13 eV below the prepared one. One of its adsorbed product's ligands still sits in a hollow of the terrace.", "r²SCAN+rVV10": 6.11, "rev-vdW-DF2": 5.57, "RPBE": 3.76}], "agreement": {"margin": 0.03, "all methods but RPBE": {"on_each_member's_sign": {"agree": 2, "disagree": 0}, "on_each_pair's_order": {"agree": 1, "disagree": 0}}, "all methods": {"on_each_member's_sign": {"agree": 2, "disagree": 0}, "on_each_pair's_order": {"agree": 0, "disagree": 1}}, "rev-vdW-DF2 against r²SCAN+rVV10": {"on_each_member's_sign": {"agree": 2, "disagree": 0}, "on_each_pair's_order": {"agree": 1, "disagree": 0}, "mean_difference": -0.31, "mean_absolute_difference_as_percent_of_the_mean_size": 5.3, "mean_absolute_difference_in_changes_between_members_as_percent_of_their_mean_size": 83.6}, "RPBE against r²SCAN+rVV10": {"on_each_member's_sign": {"agree": 2, "disagree": 0}, "on_each_pair's_order": {"agree": 0, "disagree": 1}, "mean_difference": -1.98, "mean_absolute_difference_as_percent_of_the_mean_size": 33.9, "mean_absolute_difference_in_changes_between_members_as_percent_of_their_mean_size": 134.5}}}]}